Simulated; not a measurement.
{"formula": "Ag2Au4Ga3", "space_group": "Cmce", "property": "Mössbauer parameters", "of": {"nucleus": "197Au"}, "method": {"name": "r²SCAN", "program": "dft", "known_error": "Those of linear gold(I) were 11 to 38% too small, and those of square-planar gold(III) up to 1.9 mm/s off, most of all where the measured one is near zero."}, "notes": ["Spin–orbit coupling is left out, which can move the gradients at and beside Au. In our tests it moved some heavy elements' by next to nothing, and Bi's in Bi₂Se₃ by over half.", "The line was fitted to shifts from −1.47 to +2.45 mm/s, so one outside that range may be further off."], "values": {"sites": {"Au1": {"isomer_shift_mm_per_s": null, "quadrupole_splitting_mm_per_s": -1.05, "Vzz_1e21_V_per_m2": -9.7, "asymmetry": 0.39, "Vzz_axis": "at 36° to its shortest bond (to Ga)"}, "Au2": {"isomer_shift_mm_per_s": null, "quadrupole_splitting_mm_per_s": -1.59, "Vzz_1e21_V_per_m2": -14.9, "asymmetry": 0.24, "Vzz_axis": "at 35° to its shortest bond (to Ga)"}}}, "structure": {"cell": {"a": 5.682, "b": 16.121, "c": 7.126}, "sites": [["Ag", "8f", 0, 0.0768, 0.3802], ["Au", "8e", 0.25, 0.4243, 0.25], ["Au", "8f", 0, 0.1685, 0.0346], ["Ga", "4a", 0, 0, 0], ["Ga", "8e", 0.25, 0.2581, 0.25]], "relaxed_in": "r²SCAN", "starting_structure": "a calculated one from the Alexandria database"}, "ground_state": {"method": "r²SCAN", "program": "dft", "energy_above_hull_meV_per_atom": 58, "magnetic_order": "none"}, "notes_on_the_results": {"notes": ["The parameters are for atoms at rest. Velocities are for the γ ray of 77.3 keV. The splitting has the sign of eQVzz, for the ground level's tabulated quadrupole moment Q of +547 mb (Stone, IAEA, INDC(NDS)-0833, 2021). A site's number counts its element's sites in the structure's order.", "At Au1 the isomer shift comes out as +1.81 mm/s.", "At Au2 the isomer shift comes out as +3.34 mm/s.", "By Löwdin's projections in the DFT code, Au1's d orbitals hold 9.67 electrons, and dxy + dx²−y² − (dxz + dyz)/2 − dz² is +0.04, with z along the axis of Vzz; Au2's d orbitals hold 9.61 electrons, and dxy + dx²−y² − (dxz + dyz)/2 − dz² is +0.06, with z along the axis of Vzz. These counts move charge from anions to cations, so they compare only between sites with like neighbours, and to about 0.03 electron. A positive imbalance makes Vzz more positive, but uneven p orbitals, which aren't counted, often outweigh it.", "The isomer shift is against a source in Pt, from the density at the nucleus by a straight line that is fitted to the measured shifts of 12 sites. It misses those by nearly a fifth of their range, so the shift isn't given as a value."]}, "run_times": {"this_property": ["r²SCAN single point with electric field gradients (18 atoms, 576 k-points): 4.9 min on 4 vCPUs (Intel Xeon).", "r²SCAN single point with electric field gradients on a coarser k-mesh as a check (18 atoms, 270 k-points): 2.7 min on 4 vCPUs (Intel Xeon).", "r²SCAN single point (18 atoms, 270 k-points): 43 s on 16 vCPUs (Intel Xeon).", "Together these used 42 vCPU-minutes."]}}